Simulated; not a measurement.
{"formula": "La3Pt4Zn7", "space_group": "C2/m", "property": "Bader charges", "method": {"name": "r²SCAN, with Bader's analysis of the density", "program": "our DFT code", "known_error": "In our tests on over 100 crystals, our DFT code's and VASP's mean charges of an element differed by 0.01 e in the median, and by about 0.3 e at most, in perchlorates, where our DFT code's match a calculation with all the electrons."}, "notes": ["Sites are numbered by element in the order of the structure's list, and are given only where an element's atoms differ by 0.05 e or more.", "A Bader charge is not an oxidation state: in a salt it's usually smaller, and in an alloy it also counts how the atoms share the space.", "Our own script averages the atoms' charges, and gives any maximum of the density on a bond between two like atoms of a non-metal or metalloid to those atoms.", "Electrons between the atoms, as in an electride, count as an atom's unless the density has a maximum there.", "The values leave out spin–orbit coupling."], "values": {"mean_charges_e": {"La": 1.57, "Pt": -1.38, "Zn": 0.12}, "charges_of_unlike_sites_e": {"La1": 1.64, "La2": 1.53, "Pt1": -1.33, "Pt2": -1.43, "Zn1": -0.04, "Zn2": 0.09, "Zn3": 0.2, "Zn4": 0.14}, "mean_basin_volumes_Å3": {"La": 20.7, "Pt": 25.0, "Zn": 15.1}}, "structure": {"cell": {"a": 15.722, "b": 4.378, "c": 9.384, "beta": 123.89}, "sites": [["La", "2a", 0, 0, 0], ["La", "4i", 0.2992, 0, 0.2945], ["Pt", "4i", 0.1148, 0, 0.8307], ["Pt", "4i", 0.3403, 0, 0.7156], ["Zn", "2c", 0, 0, 0.5], ["Zn", "4i", 0.1406, 0, 0.4189], ["Zn", "4i", 0.3267, 0, 0.9844], ["Zn", "4i", 0.4967, 0, 0.696]], "relaxed_in": "r²SCAN", "starting_structure": "a calculated one from the Alexandria database"}, "ground_state": {"method": "r²SCAN", "program": "our DFT code", "energy_above_hull_meV_per_atom": 23, "magnetic_order": "none"}, "run_times": {"this_property": ["Our DFT code, r²SCAN single point with Bader charges (14 atoms, 400 k-points): 30 s on 16 vCPUs (AMD EPYC)."]}}